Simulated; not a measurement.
{"formula": "Li", "space_group": "Im-3m", "property": "the elastic constants, and the bulk, shear and Young's moduli", "method": {"name": "small strains, starting from the crystal as relaxed in r²SCAN+D3", "program": "our DFT code", "run_in": "r²SCAN+D3", "as_run": ["Our DFT code strained the relaxed crystal, in r²SCAN+D3."], "in_general": "The cell is strained slightly along each independent direction, its atoms are relaxed, and the elastic constants are read from the stresses, in the ground state's own method and magnetic order. The moduli are Hill's means for a dense polycrystal at 0 K. They say how a perfect crystal gives at first, and nothing of when it yields or breaks. Our DFT code, VASP or ABINIT gives the forces and stresses, and our own scripts fit the constants to them. Outside our DFT code they also relax the atoms, and they correct VASP's stress for its cutoff."}, "notes": ["Our DFT code strained the relaxed crystal, in r²SCAN+D3."], "caution": "Some of these results are doubtful; see the notes after them.", "structure": {"cell": {"a": 3.423}, "sites": [["Li", "2a", 0, 0, 0]], "relaxed_in": "r²SCAN+D3", "starting_structure": "a measured one from the Crystallography Open Database"}, "values": {"bulk_modulus_in_GPa": 14, "shear_modulus_in_GPa": 5, "Young's_modulus_in_GPa": 12}, "notes_on_the_results": {"notes": ["Elastic constants in GPa (atoms relaxed under strains of about 2%): C₁₁ = 15.0, C₁₂ = 13.3, C₄₄ = 11.5.", "A polycrystal, by Hill's mean: bulk modulus 13.9 GPa, shear modulus 4.6 GPa, Young's modulus 12.4 GPa, Poisson's ratio 0.35. The crystal is so anisotropic that the mean is only a rough guide, since Reuss's and Voigt's bounds put the shear modulus between 1.9 and 7.3 GPa."]}, "run_times": {"this_calculation": ["Our DFT code, r²SCAN+D3 relaxation in a fixed cell for the elastic constants, 2 runs (1 atom, 27×27×27 k-mesh, 1 step): 4 to 6 s each on 16 vCPUs (AMD EPYC)."]}}